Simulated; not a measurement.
{"series": "Core levels of the products of the adsorption of AlHMe2 on bare silicides and aluminides", "what_changes": "the compound", "about": "These values are gathered from the members' own records, and the series may have further members that aren't given here. A pair of members is compared in the methods that have both. The methods disagree on it if two put it in opposite orders, each by more than any stated margin, and it's otherwise too close to tell if one is within that margin. Signs are counted likewise. A percentage is null where the mean size is within the margin. Agreement between methods doesn't show that they're right.", "quantities": [{"quantity": "Al 2p3/2 binding energy from the Fermi level, in eV", "methods_and_checks": ["Plane-wave PAW DFT in VASP 6.6.1, as the difference of total energies with and without a core hole, corrected on a surface for the hole's periodic images. Each functional takes the same structure, which r²SCAN+rVV10 in our DFT code relaxed, mostly from a learned potential's proposal. Each element's binding energies are tied to one measured line, so the functionals' agreement on their size shows little, and it's their changes between members that test them. The runs have a frozen core, and on our test molecules r²SCAN's 2p shifts of Al, Si, P and S were on average 6 to 7% larger than all-electron PySCF's, by up to 0.6 eV, and some metals' were off by as large a share or more. A small shift whose initial- and final-state parts nearly cancel can be off by a larger one. A member with unlike atoms of an element gives the sort that its note names. Unless the quantity names an element, that atom can be of another element from one member to the next, as the one that binds comes first. Outside metals each face has its own zero, its vacuum level, so a change of binding energy between faces includes that of their potentials, and spectra wouldn't show it as it stands. Members can differ in their site and coverage, and their own records have the known errors."], "members": [{"member": "bare C54-TiSi₂(001)", "note": "2p3/2 of Al in C2H6Al, bonded to 2 C, and to 2 Si and 2 Ti of the surface; its sort is unchecked against measurements", "r²SCAN": 72.61, "RPBE": 72.63, "PBEsol": 72.62}, {"member": "bare CoSi₂(111), ending in a Si–Co–Si trilayer", "note": "2p3/2 of Al in CH3Al, bonded to C, and to 3 Si and 3 Co of the surface; its sort is unchecked against measurements", "r²SCAN": 72.64, "RPBE": 72.69, "PBEsol": 72.71}, {"member": "bare NiSi(010), in the setting Pnma, whose b is the shortest axis", "note": "2p3/2 of Al in CH4Al, bonded to H and C, and to Ni and 2 Si of the surface; its sort is unchecked against measurements", "r²SCAN": 72.47, "RPBE": 72.53, "PBEsol": 72.52}, {"member": "bare RuAl(110)", "note": "2p3/2 of Al in C2H6Al, bonded to 2 C, and to 2 Ru of the surface; its sort is unchecked against measurements", "r²SCAN": 72.63, "RPBE": 72.68, "PBEsol": 72.66}], "agreement": {"margin": 0.1, "all methods": {"on_each_member's_sign": {"agree": 4, "disagree": 0}, "on_each_pair's_order": {"agree": 2, "disagree": 0, "too_close_to_tell": 4}}, "RPBE against r²SCAN": {"on_each_member's_sign": {"agree": 4, "disagree": 0}, "on_each_pair's_order": {"agree": 2, "disagree": 0, "too_close_to_tell": 4}, "mean_difference": 0.045, "mean_absolute_difference_as_percent_of_the_mean_size": 0.1, "mean_absolute_difference_in_changes_between_members_as_percent_of_their_mean_size": null}, "PBEsol against r²SCAN": {"on_each_member's_sign": {"agree": 4, "disagree": 0}, "on_each_pair's_order": {"agree": 2, "disagree": 0, "too_close_to_tell": 4}, "mean_difference": 0.04, "mean_absolute_difference_as_percent_of_the_mean_size": 0.1, "mean_absolute_difference_in_changes_between_members_as_percent_of_their_mean_size": null}}}, {"quantity": "shift from free AlHMe2's Al bonded to H and 2 C, in eV", "methods_and_checks": ["Plane-wave PAW DFT in VASP 6.6.1, as the difference of total energies with and without a core hole, corrected on a surface for the hole's periodic images. Each functional takes the same structure, which r²SCAN+rVV10 in our DFT code relaxed, mostly from a learned potential's proposal. Each element's binding energies are tied to one measured line, so the functionals' agreement on their size shows little, and it's their changes between members that test them. The runs have a frozen core, and on our test molecules r²SCAN's 2p shifts of Al, Si, P and S were on average 6 to 7% larger than all-electron PySCF's, by up to 0.6 eV, and some metals' were off by as large a share or more. A small shift whose initial- and final-state parts nearly cancel can be off by a larger one. A member with unlike atoms of an element gives the sort that its note names. Unless the quantity names an element, that atom can be of another element from one member to the next, as the one that binds comes first. Outside metals each face has its own zero, its vacuum level, so a change of binding energy between faces includes that of their potentials, and spectra wouldn't show it as it stands. Members can differ in their site and coverage, and their own records have the known errors."], "members": [{"member": "bare C54-TiSi₂(001)", "note": "2p3/2 of Al in C2H6Al, bonded to 2 C, and to 2 Si and 2 Ti of the surface; counted from free AlHMe2's Al bonded to H and 2 C; its sort is unchecked against measurements", "r²SCAN": -3.43, "RPBE": -3.46, "PBEsol": -3.31}, {"member": "bare CoSi₂(111), ending in a Si–Co–Si trilayer", "note": "2p3/2 of Al in CH3Al, bonded to C, and to 3 Si and 3 Co of the surface; counted from free AlHMe2's Al bonded to H and 2 C; its sort is unchecked against measurements", "r²SCAN": -1.87, "RPBE": -2.0, "PBEsol": -1.87}, {"member": "bare NiSi(010), in the setting Pnma, whose b is the shortest axis", "note": "2p3/2 of Al in CH4Al, bonded to H and C, and to Ni and 2 Si of the surface; counted from free AlHMe2's Al bonded to H and 2 C; its sort is unchecked against measurements", "r²SCAN": -2.61, "RPBE": -2.69, "PBEsol": -2.52}, {"member": "bare RuAl(110)", "note": "2p3/2 of Al in C2H6Al, bonded to 2 C, and to 2 Ru of the surface; counted from free AlHMe2's Al bonded to H and 2 C; its sort is unchecked against measurements", "r²SCAN": -2.42, "RPBE": -2.49, "PBEsol": -2.32}], "agreement": {"margin": 0.1, "all methods": {"on_each_member's_sign": {"agree": 4, "disagree": 0}, "on_each_pair's_order": {"agree": 6, "disagree": 0}}, "RPBE against r²SCAN": {"on_each_member's_sign": {"agree": 4, "disagree": 0}, "on_each_pair's_order": {"agree": 6, "disagree": 0}, "mean_difference": -0.0775, "mean_absolute_difference_as_percent_of_the_mean_size": 3.0, "mean_absolute_difference_in_changes_between_members_as_percent_of_their_mean_size": 6.4}, "PBEsol against r²SCAN": {"on_each_member's_sign": {"agree": 4, "disagree": 0}, "on_each_pair's_order": {"agree": 6, "disagree": 0}, "mean_difference": 0.0775, "mean_absolute_difference_as_percent_of_the_mean_size": 3.0, "mean_absolute_difference_in_changes_between_members_as_percent_of_their_mean_size": 7.6}}}, {"quantity": "C 1s binding energy from the Fermi level, in eV", "methods_and_checks": ["Plane-wave PAW DFT in VASP 6.6.1, as the difference of total energies with and without a core hole, corrected on a surface for the hole's periodic images. Each functional takes the same structure, which r²SCAN+rVV10 in our DFT code relaxed, mostly from a learned potential's proposal. Each element's binding energies are tied to one measured line, so the functionals' agreement on their size shows little, and it's their changes between members that test them. The runs have a frozen core, and on our test molecules r²SCAN's 2p shifts of Al, Si, P and S were on average 6 to 7% larger than all-electron PySCF's, by up to 0.6 eV, and some metals' were off by as large a share or more. A small shift whose initial- and final-state parts nearly cancel can be off by a larger one. A member with unlike atoms of an element gives the sort that its note names. Unless the quantity names an element, that atom can be of another element from one member to the next, as the one that binds comes first. Outside metals each face has its own zero, its vacuum level, so a change of binding energy between faces includes that of their potentials, and spectra wouldn't show it as it stands. Members can differ in their site and coverage, and their own records have the known errors."], "members": [{"member": "bare C54-TiSi₂(001)", "note": "1s of C in C2H6Al, bonded to 3 H and Al, and to Ti of the surface; its sort is unchecked against measurements", "r²SCAN": 284.31, "RPBE": 284.29, "PBEsol": 284.32}, {"member": "bare CoSi₂(111), ending in a Si–Co–Si trilayer", "note": "1s of C in CH3, bonded to 3 H, and to Si of the surface; its sort is unchecked against measurements", "r²SCAN": 283.21, "RPBE": 283.31, "PBEsol": 283.34}, {"member": "bare NiSi(010), in the setting Pnma, whose b is the shortest axis", "note": "1s of C in CH3, bonded to 3 H, and to Si of the surface; its sort is unchecked against measurements", "r²SCAN": 283.49, "RPBE": 283.55, "PBEsol": 283.57}, {"member": "bare RuAl(110)", "note": "1s of C in C2H6Al, bonded to 3 H and Al, and to Ru of the surface; its sort is unchecked against measurements", "r²SCAN": 283.52, "RPBE": 283.59, "PBEsol": 283.64}], "agreement": {"margin": 0.1, "all methods": {"on_each_member's_sign": {"agree": 4, "disagree": 0}, "on_each_pair's_order": {"agree": 5, "disagree": 0, "too_close_to_tell": 1}}, "RPBE against r²SCAN": {"on_each_member's_sign": {"agree": 4, "disagree": 0}, "on_each_pair's_order": {"agree": 5, "disagree": 0, "too_close_to_tell": 1}, "mean_difference": 0.0525, "mean_absolute_difference_as_percent_of_the_mean_size": 0.0, "mean_absolute_difference_in_changes_between_members_as_percent_of_their_mean_size": 11.1}, "PBEsol against r²SCAN": {"on_each_member's_sign": {"agree": 4, "disagree": 0}, "on_each_pair's_order": {"agree": 5, "disagree": 0, "too_close_to_tell": 1}, "mean_difference": 0.085, "mean_absolute_difference_as_percent_of_the_mean_size": 0.0, "mean_absolute_difference_in_changes_between_members_as_percent_of_their_mean_size": 12.0}}}, {"quantity": "shift from free AlHMe2's C bonded to 3 H and Al, in eV", "methods_and_checks": ["Plane-wave PAW DFT in VASP 6.6.1, as the difference of total energies with and without a core hole, corrected on a surface for the hole's periodic images. Each functional takes the same structure, which r²SCAN+rVV10 in our DFT code relaxed, mostly from a learned potential's proposal. Each element's binding energies are tied to one measured line, so the functionals' agreement on their size shows little, and it's their changes between members that test them. The runs have a frozen core, and on our test molecules r²SCAN's 2p shifts of Al, Si, P and S were on average 6 to 7% larger than all-electron PySCF's, by up to 0.6 eV, and some metals' were off by as large a share or more. A small shift whose initial- and final-state parts nearly cancel can be off by a larger one. A member with unlike atoms of an element gives the sort that its note names. Unless the quantity names an element, that atom can be of another element from one member to the next, as the one that binds comes first. Outside metals each face has its own zero, its vacuum level, so a change of binding energy between faces includes that of their potentials, and spectra wouldn't show it as it stands. Members can differ in their site and coverage, and their own records have the known errors."], "members": [{"member": "bare C54-TiSi₂(001)", "note": "1s of C in C2H6Al, bonded to 3 H and Al, and to Ti of the surface; counted from free AlHMe2's C bonded to 3 H and Al; its sort is unchecked against measurements", "r²SCAN": -1.59, "RPBE": -1.7, "PBEsol": -1.58}, {"member": "bare CoSi₂(111), ending in a Si–Co–Si trilayer", "note": "1s of C in CH3, bonded to 3 H, and to Si of the surface; counted from free AlHMe2's C bonded to 3 H and Al; its sort is unchecked against measurements", "r²SCAN": -1.16, "RPBE": -1.28, "PBEsol": -1.21}, {"member": "bare NiSi(010), in the setting Pnma, whose b is the shortest axis", "note": "1s of C in CH3, bonded to 3 H, and to Si of the surface; counted from free AlHMe2's C bonded to 3 H and Al; its sort is unchecked against measurements", "r²SCAN": -1.45, "RPBE": -1.56, "PBEsol": -1.45}, {"member": "bare RuAl(110)", "note": "1s of C in C2H6Al, bonded to 3 H and Al, and to Ru of the surface; counted from free AlHMe2's C bonded to 3 H and Al; its sort is unchecked against measurements", "r²SCAN": -1.39, "RPBE": -1.47, "PBEsol": -1.31}], "agreement": {"margin": 0.1, "all methods": {"on_each_member's_sign": {"agree": 4, "disagree": 0}, "on_each_pair's_order": {"agree": 4, "disagree": 0, "too_close_to_tell": 2}}, "RPBE against r²SCAN": {"on_each_member's_sign": {"agree": 4, "disagree": 0}, "on_each_pair's_order": {"agree": 5, "disagree": 0, "too_close_to_tell": 1}, "mean_difference": -0.105, "mean_absolute_difference_as_percent_of_the_mean_size": 7.5, "mean_absolute_difference_in_changes_between_members_as_percent_of_their_mean_size": 8.9}, "PBEsol against r²SCAN": {"on_each_member's_sign": {"agree": 4, "disagree": 0}, "on_each_pair's_order": {"agree": 4, "disagree": 0, "too_close_to_tell": 2}, "mean_difference": 0.01, "mean_absolute_difference_as_percent_of_the_mean_size": 2.5, "mean_absolute_difference_in_changes_between_members_as_percent_of_their_mean_size": 29.6}}}, {"quantity": "shift from the substrate's own line, of a surface atom that the species has changed, in eV", "methods_and_checks": ["Plane-wave PAW DFT in VASP 6.6.1, as the difference of total energies with and without a core hole, corrected on a surface for the hole's periodic images. Each functional takes the same structure, which r²SCAN+rVV10 in our DFT code relaxed, mostly from a learned potential's proposal. Each element's binding energies are tied to one measured line, so the functionals' agreement on their size shows little, and it's their changes between members that test them. The runs have a frozen core, and on our test molecules r²SCAN's 2p shifts of Al, Si, P and S were on average 6 to 7% larger than all-electron PySCF's, by up to 0.6 eV, and some metals' were off by as large a share or more. A small shift whose initial- and final-state parts nearly cancel can be off by a larger one. A member with unlike atoms of an element gives the sort that its note names. Unless the quantity names an element, that atom can be of another element from one member to the next, as the one that binds comes first. Outside metals each face has its own zero, its vacuum level, so a change of binding energy between faces includes that of their potentials, and spectra wouldn't show it as it stands. Members can differ in their site and coverage, and their own records have the known errors."], "members": [{"member": "bare C54-TiSi₂(001)", "note": "2p3/2 of surface Ti bonded to H and 8 Si, and to C and Al of the species; its sort is unchecked against measurements", "r²SCAN": 0.6, "RPBE": 0.55, "PBEsol": 0.56}, {"member": "bare CoSi₂(111), ending in a Si–Co–Si trilayer", "note": "2p3/2 of surface Co bonded to H and 7 Si, and to Al of the species; its sort is unchecked against measurements", "r²SCAN": -0.02, "RPBE": -0.04, "PBEsol": -0.03}, {"member": "bare NiSi(010), in the setting Pnma, whose b is the shortest axis", "note": "2p3/2 of surface Ni bonded to H and 4 Si, and to Al of the species; its sort is unchecked against measurements", "r²SCAN": -0.26, "RPBE": -0.25, "PBEsol": -0.25}, {"member": "bare RuAl(110)", "note": "3d5/2 of surface Ru bonded to 6 Al and 4 Ru, and to C and Al of the species; its sort is unchecked against measurements", "r²SCAN": 0.28, "RPBE": 0.25, "PBEsol": 0.24}], "agreement": {"margin": 0.1, "all methods": {"on_each_member's_sign": {"agree": 3, "disagree": 0, "too_close_to_tell": 1}, "on_each_pair's_order": {"agree": 6, "disagree": 0}}, "RPBE against r²SCAN": {"on_each_member's_sign": {"agree": 3, "disagree": 0, "too_close_to_tell": 1}, "on_each_pair's_order": {"agree": 6, "disagree": 0}, "mean_difference": -0.0225, "mean_absolute_difference_as_percent_of_the_mean_size": 9.5, "mean_absolute_difference_in_changes_between_members_as_percent_of_their_mean_size": 6.6}, "PBEsol against r²SCAN": {"on_each_member's_sign": {"agree": 3, "disagree": 0, "too_close_to_tell": 1}, "on_each_pair's_order": {"agree": 6, "disagree": 0}, "mean_difference": -0.02, "mean_absolute_difference_as_percent_of_the_mean_size": 8.6, "mean_absolute_difference_in_changes_between_members_as_percent_of_their_mean_size": 6.3}}}]}